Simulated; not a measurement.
{"formula": "CoP2O7", "space_group": "P2_1/c", "property": "Bader charges", "method": {"name": "r²SCAN+U (U = 2.3 eV on Co), with Bader's analysis of the density", "program": "our DFT code", "known_error": "In our tests on over 100 crystals, our DFT code's and VASP's mean charges of an element differed by 0.01 e in the median, and by about 0.3 e at most, in perchlorates, where our DFT code's match a calculation with all the electrons."}, "notes": ["Sites are numbered by element in the order of the structure's list, and are given only where an element's atoms differ by 0.05 e or more.", "A Bader charge is not an oxidation state: in a salt it's usually smaller, and in an alloy it also counts how the atoms share the space.", "Our own script averages the atoms' charges, and gives any maximum of the density on a bond between two like atoms of a non-metal or metalloid to those atoms.", "The remaining notes are on the crystal's structure and ground state.", "In our tests on oxides, the gap in r²SCAN with a U missed measured ones by 0.5 eV on average, and was about as often too wide as too narrow.", "r²SCAN+U can choose the wrong magnetic order, or give one to a crystal that really has none."], "caution": "The crystal's structure or ground state is in some doubt; see the notes after the results.", "values": {"mean_charges_e": {"Co": 1.83, "P": 3.88, "O": -1.37}, "charges_of_unlike_sites_e": {"O1": -1.31, "O2": -1.35, "O3": -1.33, "O4": -1.37, "O5": -1.32, "O6": -1.57, "O7": -1.34}, "mean_basin_volumes_Å3": {"Co": 6.6, "P": 2.8, "O": 14.3}}, "structure": {"cell": {"a": 7.029, "b": 7.757, "c": 8.915, "beta": 110.12}, "sites": [["Co", "4e", 0.2351, 0.0078, 0.2519], ["P", "4e", 0.1698, 0.7002, 0.4419], ["P", "4e", 0.4292, 0.2406, 0.5584], ["O", "4e", 0.0253, 0.5877, 0.3125], ["O", "4e", 0.1592, 0.6068, 0.9106], ["O", "4e", 0.1628, 0.6769, 0.6104], ["O", "4e", 0.2748, 0.1439, 0.0906], ["O", "4e", 0.3361, 0.1918, 0.3823], ["O", "4e", 0.3828, 0.6393, 0.4326], ["O", "4e", 0.4962, 0.5902, 0.825]], "relaxed_in": "r²SCAN+U (U = 2.3 eV on Co)", "starting_structure": "a calculated one from the Materials Project"}, "ground_state": {"method": "r²SCAN+U", "program": "our DFT code", "energy_above_hull_meV_per_atom": 129, "magnetic_order": "ferromagnetic", "kind_of_order_is_decided_in_this_method": false}, "notes_on_the_results": {"notes": ["The remaining notes are on the crystal's structure and ground state.", "Another structure of this formula, one from the Materials Project in space group P-1, lies 7 meV per atom below the crystal.", "The magnetic order is undecided, since the lowest states are too close to rank with confidence.", "The gap depends on the order: in r²SCAN+U and on the same k-points, another state, with opposed spins and no net moment, has a gap that is 0.16 eV wider."]}, "run_times": {"this_property": ["Our DFT code, r²SCAN+U single point with Bader charges (40 atoms, 96 k-points, spin-polarised): 3.2 min on 16 vCPUs (Intel Xeon)."]}}